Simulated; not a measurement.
{"formula": "CaS", "space_group": "Fm-3m", "property": "relaxed structure and ground state", "method": {"name": "optB88-vdW", "program": "VASP 6.6.1", "in_general": "The crystal is relaxed with density functional theory in VASP, a plane-wave PAW code, using optB88-vdW, a nonlocal van der Waals functional, with spin. DFT starts from a learned potential's guess (PET-MAD or PET-OMat) where that lies near the starting structure, and from the starting structure too where the guess goes far. A few collinear magnetic orders are tried wherever a moment survives, and the relaxation keeps the starting symmetry unless such an order lowers it. All this is at 0 K, for perfectly ordered crystals, without zero-point energy, spin–orbit coupling or a Hubbard U. VASP gives the energies, forces and stresses, and our own optimiser moves the atoms and the cell, with the stress corrected for the finite cutoff."}, "structure": {"cell": {"a": 5.672}, "sites": [["Ca", "4a", 0, 0, 0], ["S", "4b", 0.5, 0.5, 0.5]], "relaxed_in": "optB88-vdW", "starting_structure": "a measured one from the Crystallography Open Database", "before_relaxation": {"space_group": "Fm-3m", "cell": {"a": 5.69}, "sites": [["Ca", "4a", 0, 0, 0], ["S", "4b", 0.5, 0.5, 0.5]]}}, "values": {"volume_Å3_per_atom": 22.81, "density_g_per_cm3": 2.63, "formation_energy_eV_per_atom": -2.392, "band_gap_eV": 2.36, "least_direct_gap_eV": 3.17, "magnetic_order": "none"}, "measured": ["Measured at an unlisted temperature: a = 5.690 Å (Wyckoff, Crystal Structures, volume 1, 1963; COD 9008606). The relaxed volume is 0.9% smaller."], "notes_on_the_results": {"notes": ["Relaxed CaS: space group Fm-3m, 2 atoms in the primitive cell, 22.81 Å³ per atom, 2.63 g/cm³", "Neighbours: Ca has 6 S at 2.84 Å [CaS₆ octahedron]. S has 6 Ca at 2.84 Å.", "Formation energy: −2.392 eV per atom, from fcc Ca (space group Fm-3m) and orthorhombic S₈ (space group Fddd).", "Magnetism: no moments survive from a start with parallel spins.", "Band gap (optB88-vdW): 2.36 eV, indirect, from Γ to X. The least direct gap is 3.17 eV, at X."]}, "run_times": {"this_calculation": ["VASP, optB88-vdW single point, 2 runs (2 atoms): 9 s (5×5×5 k-mesh, spin-polarised, light settings) and 9 s (432 k-points) on 16 vCPUs (AMD EPYC).", "The learned potential PET-OMat, finite-difference Hessian to precondition DFT's relaxation (2 atoms): 8 s on 4 vCPUs (Intel Xeon).", "VASP, optB88-vdW relaxation (2 atoms, 5×5×5 k-mesh, 3 steps): 16 s on 16 vCPUs (Intel Xeon).", "VASP, optB88-vdW single point with band energies (2 atoms, 6×6×6 k-mesh, bands at 56 k-points): 18 s on 16 vCPUs (AMD EPYC).", "Together these used 14 vCPU-minutes."]}}